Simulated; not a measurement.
{"formula": "NH4MnBr3", "space_group": "P6_3", "property": "magnetic ground state among collinear orders", "method": {"name": "r²SCAN+U+rVV10 (U = 1.7 eV on Mn)", "program": "dft", "known_error": "On oxides and halides with a U in our tests, it told rightly whether a magnet has a net moment or is an antiferromagnet in 158 of 184, missed measured ordered moments by 0.3 μB on average, and gave an order to 10 of 11 that really have none. Its competing phases and elements may have used any of our builds. Put on one zero, their energies agreed within 0.13 meV per atom in nine of ten, but about one magnetic run in fifty ended in another state."}, "notes": ["The moments are spins alone, and a site's is that within a sphere whose radius is about 0.4 of its atom's shortest bond.", "In our tests on five chlorides and bromides, the gap in r²SCAN with a U was up to 1.5 eV too narrow."], "caution": "Some of these results are doubtful; see the notes after them.", "structure": {"cell": {"a": 7.436, "c": 6.485}, "sites": [["N", "2b", "1/3", "2/3", 0], ["H", "2b", "1/3", "2/3", 0.158], ["H", "6c", 0.2012, 0.5352, 0.9502], ["Mn", "2a", 0, 0, 0.1905], ["Br", "6c", 0.1208, 0.792, 0.4392]], "relaxed_in": "r²SCAN+U+rVV10 (U = 1.7 eV on Mn)", "starting_structure": "a guess, made by putting other elements into another crystal's structure, and relaxing or resizing it with learned potentials"}, "values": {"magnetic_order": "antiferromagnetic", "kind_of_order_is_decided_in_this_method": true, "net_moment_μB_per_formula_unit": 0.0, "site_moments_μB": {"Mn": [4.54, -4.54]}, "list_of_orders": [{"order": "the ground state's order (spins opposed in all of the Mn–Mn pairs at 3.27 Å and 2/3 at 7.43 Å)", "energy_meV_per_magnetic_atom": -22}, {"order": "spins opposed in all of the Mn–Mn pairs at 3.27 Å and none at 7.43 Å", "energy_meV_per_magnetic_atom": -22}, {"order": "spins opposed in half of the Mn–Mn pairs at 3.27 Å and 2/3 at 7.43 Å", "energy_meV_per_magnetic_atom": -12.0}, {"order": "spins opposed in half of the Mn–Mn pairs at 3.27 Å and none at 7.43 Å", "energy_meV_per_magnetic_atom": -11.3}, {"order": "parallel spins", "energy_meV_per_magnetic_atom": 0}]}, "ground_state": {"method": "r²SCAN+U+rVV10", "program": "dft", "energy_above_hull_meV_per_atom": 6}, "notes_on_the_results": {"notes": ["By their coarse meshes of k-points, the list's energies can be several meV off.", "Spins are opposed in all of the Mn–Mn pairs at 3.24 Å. The spins form alternating (102) layers, 2.9 Å apart.", "This is the lowest state found from six collinear starts. The list's distances and energies, per Mn, are from rougher runs with fewer k-points, on the structure relaxed from parallel spins. With the two compared states relaxed and with the full k-points, this state lies 23 meV per Mn below parallel spins. The list leaves out further states, from −1.2 up."]}}